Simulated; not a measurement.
{"formula": "Ni2As2O7", "space_group": "C2/m", "property": "Bader charges", "method": {"name": "r²SCAN+U (U = 2.4 eV on Ni), with Bader's analysis of the density", "program": "our DFT code", "known_error": "In our tests on over 100 crystals, our DFT code's and VASP's mean charges of an element differed by 0.01 e in the median, and by about 0.3 e at most, in perchlorates, where our DFT code's match a calculation with all the electrons."}, "notes": ["Sites are numbered by element in the order of the structure's list, and are given only where an element's atoms differ by 0.05 e or more.", "A Bader charge is not an oxidation state: in a salt it's usually smaller, and in an alloy it also counts how the atoms share the space.", "Our own script averages the atoms' charges, and gives any maximum of the density on a bond between two like atoms of a non-metal or metalloid to those atoms.", "The remaining notes are on the crystal's structure and ground state.", "A real form can lie above another if it is made at high pressure or temperature. DFT can also misrank two forms, as r²SCAN puts rutile above anatase, and hcp Co above bcc.", "In our tests on oxides of divalent Mn or Ni, the gap in r²SCAN with a U was mostly too narrow, by up to 1.8 eV.", "r²SCAN+U can choose the wrong magnetic order, or give one to a crystal that really has none."], "structure": {"cell": {"a": 6.466, "b": 8.507, "c": 4.751, "beta": 101.93}, "sites": [["Ni", "4g", 0, 0.3124, 0], ["As", "4i", 0.238, 0, 0.4014], ["O", "2c", 0, 0, 0.5], ["O", "4i", 0.402, 0, 0.7286], ["O", "8j", 0.2385, 0.1668, 0.213]], "relaxed_in": "r²SCAN+U (U = 2.4 eV on Ni)", "starting_structure": "a calculated one from the Materials Project"}, "values": {"mean_charges_e": {"Ni": 1.42, "As": 2.9, "O": -1.24}, "charges_of_unlike_sites_e": {"O1": -1.32, "O2": -1.24, "O3": -1.21}, "mean_basin_volumes_Å3": {"Ni": 9.7, "As": 7.0, "O": 13.5}}, "ground_state": {"method": "r²SCAN+U", "program": "our DFT code", "energy_above_hull_meV_per_atom": 34, "magnetic_order": "antiferromagnetic"}, "notes_on_the_results": {"notes": ["The remaining notes are on the crystal's structure and ground state.", "Another structure of this formula, a measured one (COD 2104873) in space group P1, lies 9 meV per atom below the crystal."]}, "run_times": {"this_property": ["Our DFT code, r²SCAN+U single point with Bader charges (22 atoms, 180 k-points, spin-polarised): 49 s on 16 vCPUs (Intel Xeon)."]}}